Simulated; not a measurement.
{"formula": "Sr2PbF6", "space_group": "Immm", "property": "band gap", "method": {"name": "HSE06, without phonons or spin–orbit coupling, but for the values that name the coupling", "program": "our DFT code", "known_error": "In our tests on ten halides of Tl or Pb, HSE06 without spin–orbit coupling missed the measured gap by 0.3 eV on average, either way."}, "notes": ["The change that spin–orbit coupling makes to the gap is from HSE06 made self-consistent with it.", "In our tests on five halides of Tl or Pb, HSE06's gap with the coupling was 0.4 to 1.0 eV narrower than the measured one.", "Coordinates of k are in the reciprocal axes of the conventional cell."], "structure": {"cell": {"a": 4.126, "b": 5.838, "c": 12.368}, "sites": [["Sr", "4i", 0, 0, 0.3326], ["Pb", "2a", 0, 0, 0], ["F", "4h", 0, 0.2438, 0.5], ["F", "8l", 0, 0.2532, 0.1688]], "relaxed_in": "r²SCAN", "starting_structure": "a calculated one from the Alexandria database"}, "values": {"band_gap_eV": 6.35, "gap_type": "indirect", "valence_top_at": "zone-boundary point k = (0.5, 0.5, 0.5)", "conduction_bottom_at": "zone-boundary point k = (0, 0.5, 0.5)", "least_direct_gap_eV": 6.76, "least_direct_gap_at": "zone-boundary point k = (0, 0.5, 0.5)", "band_gap_with_spin_orbit_eV": 5.86, "least_direct_gap_with_spin_orbit_eV": 6.27}, "ground_state": {"method": "r²SCAN", "program": "our DFT code", "energy_above_hull_meV_per_atom": 0, "band_gap_eV": 5.43, "band_gap_with_spin_orbit_eV": 4.94, "magnetic_order": "none"}, "repeats": [{"of": "relaxation and ground state", "report": ["VASP relaxed Sr₂PbF₆ again in r²SCAN, from our DFT code's structure but with its own starting spins, with VASP's own PAW files and energies of the elements. Our DFT code's values are in brackets.", "It has space group Immm, with a = 4.126 Å (4.126 Å), b = 5.840 Å (5.838 Å), c = 12.368 Å (12.368 Å), and no atom shifted by more than 0.001 Å within the cell.", "Formation energy: −3.691 eV per atom (−3.681).", "Volume: 16.55 Å³ per atom (16.55).", "Gap in HSE06: 6.36 eV (6.35).", "Gap in r²SCAN: 5.44 eV (5.43).", "For the gap, VASP ran HSE06 on a coarse k-mesh. Its gap is corrected by the change in our DFT code's from that mesh to the ground state's, which is under 0.01 eV."], "run_times": {"this_calculation": ["The learned potential PET-OMat, finite-difference Hessian to precondition DFT's relaxation, 2 runs (9 atoms): 11 to 12 s each on 4 vCPUs (AMD EPYC).", "Our DFT code, HSE06 single point with band energies (9 atoms, 16 k-points, bands at 2 k-points): 8 s on 16 vCPUs (Intel Xeon)."]}}], "run_times": {"this_property": ["Our DFT code, HSE06 single point with band energies, 2 runs (9 atoms, bands at 3 k-points): 9 s (32 k-points) and 12 s (48 k-points) on 16 vCPUs (Intel Xeon).", "Our DFT code, HSE06+SOC single point with band energies (9 atoms, 32 k-points, bands at 3 k-points): 20 s on 16 vCPUs (AMD EPYC).", "Together these used 11 vCPU-minutes."]}}